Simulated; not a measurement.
{"formula": "BaIr2In9", "space_group": "P6/mmm", "property": "phonon spectrum", "method": {"name": "harmonic phonons by finite displacements in r²SCAN", "program": "The DFT code for the forces and phonopy 4.13 for the interpolation, with our own scripts for the force constants and sums", "known_error": "In our tests on crystals that r²SCAN makes metals without moments, the entropy at 298 K was typically 2% from the measured one and at worst 13% too low (13 crystals), the highest optical frequency at Γ, without any longitudinal shift, typically 4% and at worst 14% (14), and the zone's boundary wasn't tested."}, "notes": ["The force constants are from frozen waves at 6 distinct wavevectors, on a superlattice that is at least 17 Å across. The softest waves were calculated again with more k-points.", "The electrons are smeared by 0.15 eV, which weakens any anomaly that comes from the Fermi surface.", "The sums over the modes are given whether or not the crystal survives to each temperature, and leave out anharmonicity, thermal expansion and the electrons' part.", "The k-points can move a metal's low modes far: in our tests a denser mesh raised one by half in one metal, and made a large imaginary one real in another.", "An instability that the Fermi surface causes between the calculated wavevectors could be missed, as could a weak one to a uniform strain.", "The Debye temperature is that of a Debye spectrum with the same mean frequency, and can lie far from the usual one, which rests on the sound waves.", "The dispersion's lines are in the reciprocal axes of the conventional cell, and run from Γ up to the wave that doubles the primitive cell. A point with * is interpolated, which is least sure for the lowest branches, and can make a real mode imaginary.", "The values leave out spin–orbit coupling."], "structure": {"cell": {"a": 8.92, "c": 4.33}, "sites": [["Ba", "1a", 0, 0, 0], ["Ir", "2c", "1/3", "2/3", 0], ["In", "3f", 0.5, 0, 0], ["In", "6m", 0.2075, 0.415, 0.5]], "relaxed_in": "r²SCAN", "starting_structure": "a measured one from the Crystallography Open Database"}, "values": {"has_imaginary_modes": false, "highest_frequency_cm-1": 256, "optical_frequencies_at_gamma_cm-1": [20, 39, 39, 51, 58, 61, 68, 68, 71, 71, 77, 79, 79, 98, 98, 101, 101, 112, 117, 117, 118, 118, 120, 120, 120, 126, 129, 145, 151, 151, 229, 255, 255], "frequencies_at_zone_boundary_cm-1": {"M": [21, 31, 36, 43, 43, 44, 52, 53, 66, 67, 70, 72, 73, 85, 86, 86, 92, 96, 104, 105, 105, 107, 108, 109, 116, 123, 127, 128, 129, 136, 140, 141, 156, 241, 250, 256], "A": [29, 29, 44, 44, 44, 44, 66, 71, 72, 72, 75, 75, 75, 89, 90, 90, 91, 107, 110, 110, 110, 110, 113, 114, 115, 121, 128, 128, 138, 144, 144, 150, 150, 237, 256, 256], "L": [34, 36, 37, 50, 52, 55, 57, 59, 71, 72, 72, 80, 83, 87, 87, 88, 89, 97, 103, 106, 113, 115, 117, 119, 124, 125, 128, 128, 134, 138, 139, 146, 151, 244, 249, 255]}, "dispersion_cm-1": {"(ζ, 0, 0)": {"ζ = 0": [0, 0, 0, 20, 39, 39, 51, 58, 61, 68, 68, 71, 71, 77, 79, 79, 98, 98, 101, 101, 112, 117, 117, 118, 118, 120, 120, 120, 126, 129, 145, 151, 151, 229, 255, 255], "ζ = 1/4*": [16, 21, 26, 37, 39, 45, 50, 56, 61, 62, 72, 72, 74, 80, 81, 84, 96, 99, 103, 103, 106, 110, 110, 115, 118, 120, 123, 126, 129, 131, 144, 147, 154, 234, 254, 255], "ζ = 1/2": [21, 31, 36, 43, 43, 44, 52, 53, 66, 67, 70, 72, 73, 85, 86, 86, 92, 96, 104, 105, 105, 107, 108, 109, 116, 123, 127, 128, 129, 136, 140, 141, 156, 241, 250, 256]}, "(ζ, ζ, 0)": {"ζ = 0": [0, 0, 0, 20, 39, 39, 51, 58, 61, 68, 68, 71, 71, 77, 79, 79, 98, 98, 101, 101, 112, 117, 117, 118, 118, 120, 120, 120, 126, 129, 145, 151, 151, 229, 255, 255], "ζ = 1/3*": [30, 30, 42, 42, 43, 47, 47, 47, 69, 69, 72, 75, 78, 78, 80, 89, 95, 95, 99, 107, 107, 107, 108, 108, 115, 124, 124, 126, 134, 134, 139, 139, 160, 245, 245, 256], "ζ = 1/2": [21, 31, 36, 43, 43, 44, 52, 53, 66, 67, 70, 72, 73, 85, 86, 86, 92, 96, 104, 105, 105, 107, 108, 109, 116, 123, 127, 128, 129, 136, 140, 141, 156, 241, 250, 256]}, "(0, 0, ζ)": {"ζ = 0": [0, 0, 0, 20, 39, 39, 51, 58, 61, 68, 68, 71, 71, 77, 79, 79, 98, 98, 101, 101, 112, 117, 117, 118, 118, 120, 120, 120, 126, 129, 145, 151, 151, 229, 255, 255], "ζ = 1/4": [36, 36, 41, 41, 47, 57, 57, 58, 59, 59, 63, 76, 79, 83, 83, 90, 91, 91, 109, 109, 111, 111, 112, 119, 119, 119, 122, 124, 136, 136, 141, 150, 150, 234, 255, 255], "ζ = 1/2": [29, 29, 44, 44, 44, 44, 66, 71, 72, 72, 75, 75, 75, 89, 90, 90, 91, 107, 110, 110, 110, 110, 113, 114, 115, 121, 128, 128, 138, 144, 144, 150, 150, 237, 256, 256]}}, "density_of_states": {"bin_width_cm-1": 20, "percent_of_modes": [0, 9, 12, 14, 15, 19, 15, 8, 0, 0, 0, 1, 7]}, "mean_frequency_cm-1": 104, "mean_frequency_by_element_cm-1": {"Ba": 50, "Ir": 120, "In": 107}, "debye_temperature_of_the_mean_frequency_K": 200, "widest_gap_cm-1": 69, "branch_groups": [{"branches": 33, "range_cm-1": [0, 160], "kinetic_energy_percent": {"In": 75, "Ir": 16}}, {"branches": 3, "range_cm-1": [229, 256], "kinetic_energy_percent": {"In": 78, "Ir": 22}}], "zero_point_energy_meV_per_atom": 19.4, "vibrational_free_energy_meV_per_atom": {"50 K": 18, "100 K": 10, "200 K": -20, "298 K": -62, "600 K": -235, "1000 K": -525}, "vibrational_entropy_J_per_K_mol_atoms": {"50 K": 8.9, "100 K": 20.8, "200 K": 36.2, "298 K": 45.8, "600 K": 63.0, "1000 K": 75.7}, "isochoric_heat_capacity_J_per_K_mol_atoms": {"50 K": 13.4, "100 K": 20.4, "200 K": 23.6, "298 K": 24.3, "600 K": 24.8, "1000 K": 24.9}, "isochoric_specific_heat_at_298_K_J_per_g_K": 0.187, "mean_on_site_force_constant_N_per_m": {"Ba": 23, "Ir": 202, "In": 97}, "rms_displacement_along_one_axis_at_298_K_Å": {"Ba": 0.173, "Ir": 0.078, "In": 0.112}, "rms_displacement_along_one_axis_at_0_K_Å": {"Ba": 0.053, "Ir": 0.031, "In": 0.042}, "rms_displacement_by_axis_at_298_K_Å": {"Ba": {"c": 0.123, "perpendicular to c": 0.193}, "Ir": {"c": 0.088, "perpendicular to c": 0.072}, "In": {"c": 0.108, "perpendicular to c": 0.114}}}, "ground_state": {"method": "r²SCAN", "program": "dft", "energy_above_hull_meV_per_atom": 0, "magnetic_order": "none"}, "notes_on_the_results": {"notes": ["The zone's boundary is listed only where a wave doubles the cell. The softest mode there has 89% of its kinetic energy on In and 11% on Ir, and moves the atoms mostly perpendicular to c. In moves furthest."]}, "run_times": {"this_property": ["r²SCAN single point (12 atoms, 432 k-points): 35 s on 4 vCPUs (AMD EPYC).", "r²SCAN single point, 40 runs: from 19 s (12 atoms, 1,024 k-points) to 5.6 min (24 atoms, 512 k-points) on 16 vCPUs, summing to 99 min.", "phonopy, phonon spectrum and thermal properties from given force constants (12 atoms): 2 s on 4 vCPUs (AMD EPYC).", "phonopy, phonon density of states from given force constants (12 atoms): 1 s on 4 vCPUs (AMD EPYC).", "phonopy, phonon dispersion from given force constants (12 atoms): 2 s on 4 vCPUs (AMD EPYC).", "Together these used 26 vCPU-hours."]}}